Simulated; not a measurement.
{"material": "amorphous Nb₇₂Ge₁₄Zr₁₄ oxide", "nominal_atomic_percent": {"Ge": 4.17, "Nb": 21.43, "O": 70.24, "Zr": 4.17}, "how_its_cells_were_made": "The learned potential PET-MAD-S 1.6 cooled 6 melts of about 101 atoms (starting temperature 3000 to 3900 K) at 65 to 87 K/ps, with its pressure corrected to DFT's, to 45% of their starting temperature, and then to 300 K in a few ps. VASP, in r²SCAN+rVV10 without spin, then relaxed each glass's atoms and volume at 0 K. Springs kept the hot anions from pairing. So fast a quench leaves more disorder than a real glass has, and the composition may really crystallise or unmix.", "cell": "Number 2 of 6. One cell's values scatter about the glass's.", "atoms_in_the_cell": {"Ge": 4, "Nb": 22, "O": 71, "Zr": 4}, "structure": {"method": "A learned potential's quench, last relaxed in r²SCAN+rVV10 by our DFT code.", "cubic_cell_side_angstrom": 11.695, "positions_angstrom": {"Ge": [[9.09, 2.95, 2.56], [2.67, 9.26, 8.36], [10.16, 5.74, 1.26], [3.63, 1.8, 5.48]], "Nb": [[3.27, 7.69, 1.01], [4.62, 10.62, 6.32], [5.65, 8.82, 10.39], [11.41, 8.67, 9.06], [7.3, 3.17, 8.52], [5.17, 6.42, 3.38], [10.39, 8.94, 0.46], [0.75, 2.23, 3.6], [2.39, 1.66, 0.3], [9.33, 1.6, 11.18], [0.03, 4.1, 10.39], [4.75, 0.05, 3.25], [4.61, 0.54, 9.07], [6.84, 9.51, 4.05], [8.29, 10.55, 10.27], [2.77, 6.26, 9.4], [5.6, 5.23, 11.27], [9.54, 5.82, 7.85], [2.93, 8.41, 4.71], [1.34, 10.7, 2.17], [5.35, 3.03, 2.23], [1.03, 5.89, 3.4]], "O": [[9.09, 4.4, 1.5], [4.66, 1.99, 3.97], [3.57, 11.66, 4.85], [1.21, 4.2, 4.01], [8.35, 11.11, 8.52], [4.89, 6.37, 1.4], [6.9, 9.81, 11.61], [11.44, 9.67, 1.87], [10.95, 6.0, 2.8], [4.69, 4.5, 3.17], [3.78, 7.86, 3.01], [8.06, 2.63, 6.88], [3.52, 1.04, 10.49], [1.29, 0.15, 0.56], [6.1, 6.96, 10.64], [4.0, 5.96, 8.01], [5.98, 1.82, 8.88], [9.16, 10.4, 0.61], [6.37, 4.37, 7.13], [5.71, 10.32, 2.37], [10.78, 4.14, 8.9], [6.09, 1.12, 2.15], [6.04, 11.22, 4.78], [9.76, 9.22, 10.21], [10.75, 2.82, 11.46], [0.12, 8.48, 11.06], [3.76, 3.46, 6.11], [3.49, 10.9, 8.08], [7.61, 0.5, 11.21], [4.79, 9.2, 4.86], [1.72, 7.66, 8.5], [8.49, 7.29, 7.53], [2.52, 7.17, 11.09], [1.53, 2.45, 1.97], [6.28, 5.46, 4.86], [6.28, 4.17, 9.99], [1.54, 2.82, 10.9], [7.32, 8.97, 9.33], [7.9, 9.13, 5.5], [10.31, 9.31, 7.72], [1.42, 7.18, 4.72], [3.22, 11.67, 2.17], [0.5, 0.35, 3.24], [6.56, 7.7, 3.35], [3.08, 9.11, 6.57], [5.48, 10.87, 9.83], [8.15, 10.35, 3.06], [10.07, 0.17, 10.42], [2.06, 6.18, 1.95], [10.56, 2.75, 3.49], [1.87, 1.89, 5.08], [11.24, 5.48, 11.61], [10.95, 6.85, 8.7], [8.33, 4.92, 8.83], [3.98, 2.58, 1.1], [6.32, 4.05, 1.03], [4.6, 8.8, 0.25], [1.13, 9.99, 8.84], [8.6, 2.49, 9.73], [9.48, 7.33, 0.95], [4.52, 0.97, 6.86], [1.53, 4.96, 9.37], [3.89, 5.09, 10.72], [7.73, 3.22, 3.64], [6.09, 10.1, 7.19], [2.01, 9.73, 3.84], [9.38, 5.08, 6.09], [4.08, 8.56, 9.25], [2.22, 9.16, 1.32], [3.99, 6.55, 5.0], [8.83, 1.57, 1.5]], "Zr": [[8.22, 9.32, 7.47], [4.69, 5.12, 6.34], [7.36, 11.23, 1.41], [7.75, 4.12, 5.53]]}}, "density": {"method": "The volume that VASP's r²SCAN+rVV10 gave after the learned potential's quench.", "known_error": "It was 4% from the measured density (root mean square) in 45 oxide glasses and dense films.", "g_per_cm3": 3.98}, "thermal_conductivity": {"method": "Calculated by the harmonic theory of Allen and Feldman, in r²SCAN+rVV10 without spin, by our plane-wave PAW DFT code. That relaxed the cell's atoms again at its volume, to 0.003 eV/Å, and found its force constants by perturbation theory, at 500 eV and Γ. They were interpolated to 4×4×4 wavevectors, with the long-ranged forces of the Born charges. A mode's diffusivity sums its couplings to the others by the heat flux, and we gave that sum's delta function a Gaussian's standard deviation of 1.1 meV, which is four spacings of the lower half of the modes. The modes have Bose–Einstein statistics, and the structure is frozen at every temperature. Anharmonicity, the long free paths of sound waves, any electrons' heat and a film's interfaces are left out.", "known_error": "It usually reads low, and it failed its check on films. For about 55 bulk oxide glasses at room temperature, it gave a median 0.8 of the measured value, and 0.65 to 1.1 for eight in ten. About a quarter of those were measured as diffusivities, which we multiplied by our own heat capacities. For 19 oxide and nitride films the median was 0.8 too, but that range was 0.5 to 1.6, and it predicted the changes between one laboratory's films no better than assuming none. In–Zn and In–Ga–Zn oxides read 0.45 to 0.75, and no oxide of Hf or Zr could be checked. Other temperatures are nearly unchecked, and the cold values can be much lower still, as Si₃N₄'s was at 100 K.", "at_300_k_w_per_m_k": 0.684, "along_x_y_and_z_at_300_k_w_per_m_k": [0.615, 0.757, 0.679], "by_temperature_w_per_m_k": {"100 K": 0.359, "150 K": 0.485, "200 K": 0.573, "250 K": 0.637, "300 K": 0.684, "400 K": 0.745, "500 K": 0.781, "600 K": 0.803}}, "dielectric_response": {"method": "Perturbation theory in r²SCAN+rVV10 by our DFT code, on a shifted 2×2×2 mesh, with the ions' part from the harmonic modes at Γ. One soft mode can dominate that part in a cell.", "known_error": "These weren't themselves checked against measurements. In 356 oxide cells both constants were a median 2% above those of a method in VASP, whose static constant erred by about 25% against measured oxides. That one was 1.6 to 1.8 times too high for five of nine films with much La or Zr, and only 0.4 to 0.6 of the four highest measured constants, those of Nb₂O₅, SrTa₂O₆, LaLuO₃ and a bismuth borate.", "electronic_dielectric_constant": 3.94, "static_dielectric_constant": 16.3, "mean_born_charges_e": {"Ge": 4.1, "Nb": 5.91, "O": -2.36, "Zr": 5.29}}, "run_times": ["r²SCAN+rVV10 relaxation, perturbation theory with a field and Allen–Feldman sums in our DFT code (101 atoms): 739 s on 16 vCPUs (AMD EPYC)."]}